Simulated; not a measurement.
{"formula": "CaNiGe", "space_group": "P4/nmm", "property": "orbital make-up of the electronic states", "method": {"name": "r²SCAN, with Löwdin's projections of the states", "program": "our DFT code", "known_error": "In our tests on 61 crystals, our DFT code and VASP agreed within 0.05 eV on a centre and 1 point on a share nine times in ten, but another choice of orbitals often changes a share by 10 to 60% of itself, and typically moves a centre by 0.1 eV, or by 0.3 for an early metal's d and 0.7 for a metal's p."}, "notes": ["Our DFT code projects the states on free atoms' orbitals, made orthogonal by Löwdin's method, and our own script averages over energy, so counts and shares are approximate.", "A shell's centre is the mean energy of the middle 80% of its filled states, over all its element's atoms, and its marks are the means around their 10% and 90% points. Its count includes its share of the bonds, so a formally empty shell has one too.", "Energies are from the Fermi level, and states are counted down to −12 eV, or −17 for Ge 4s and Ge 4p. A shell may have gaps between its marks, so its centre is a mean and needn't be a level. Weight in a distant band can pull a mark far out, and the centre too.", "Densities of states are of both spins, and are converged to about 5%, except beside narrow peaks and in dips. Those at the Fermi level are averaged over about 0.1 eV, so beside a steep edge they take in its tail.", "The rest of the states lies in shells that aren't named, such as most elements' outer s, or in no orbital, as between the atoms. Most metals' empty p shells aren't projected on, so their neighbours' counts and shares take in part of that weight.", "The empty d shell of Ca is projected on for the shares, and not for the counts.", "The d shell of Ca is wide enough to take in part of the neighbours' states, so its weight at the Fermi level can be too high.", "The remaining notes are on the crystal's structure and ground state.", "A real form can lie above another if it is made at high pressure or temperature. DFT can also misrank two forms, as r²SCAN puts rutile above anatase, and hcp Co above bcc."], "structure": {"origin_choice": 2, "cell": {"a": 4.161, "c": 6.606}, "sites": [["Ca", "2c", 0.25, 0.25, 0.3202], ["Ni", "2a", 0.75, 0.25, 0], ["Ge", "2c", 0.25, 0.25, 0.816]], "relaxed_in": "r²SCAN", "starting_structure": "a calculated one from the Materials Project"}, "values": {"filled_shells": {"Ni 3d": {"electrons_per_atom": 8.9, "centre_eV": -1.98, "lower_mark_eV": -3.3, "upper_mark_eV": -0.8}, "Ge 4s": {"electrons_per_atom": 1.6, "centre_eV": -8.94, "lower_mark_eV": -10.1, "upper_mark_eV": -5.5}, "Ge 4p": {"electrons_per_atom": 3.7, "centre_eV": -2.86, "lower_mark_eV": -4.6, "upper_mark_eV": -0.5}}, "states_at_the_fermi_level_per_eV_per_atom": 0.69, "mean_states_per_eV_per_atom_in_ranges_from_the_fermi_level": {"−1.5 to 0 eV": 0.76, "−0.3 to 0 eV": 0.77, "0 to 0.3 eV": 0.63, "0 to 1.5 eV": 0.47}, "shares_at_the_fermi_level_percent": {"Ni 3d": 41, "Ge 4p": 28, "Ca 3d": 23, "Ge 4s": 1, "the rest": 8}, "states_at_the_fermi_level_per_eV_per_atom_of_its_element": {"Ca 3d": 0.47, "Ni 3d": 0.85, "Ge 4s": 0.025, "Ge 4p": 0.58}}, "ground_state": {"method": "r²SCAN", "program": "our DFT code", "energy_above_hull_meV_per_atom": 22, "magnetic_order": "none"}, "notes_on_the_results": {"notes": ["Within 1.5 eV of the Fermi level the density of states, per eV and atom and averaged over about 0.1 eV, is highest (2.70) at the lower end of that range. Within 1.5 eV of the Fermi level it is lowest (0.22) at −0.85 eV.", "The remaining notes are on the crystal's structure and ground state.", "The crystal lies 22 meV per atom above another structure of this formula, one from Alexandria in space group P2_1/c."]}, "run_times": {"this_property": ["Our DFT code, r²SCAN single point with density of states, 2 runs (6 atoms, 486 k-points, 2,560-point k-mesh for the density of states): 21 to 22 s each on 4 vCPUs (AMD EPYC).", "Of these, the runs added for the analysis of the shells used 88 vCPU-seconds.", "Of these, the runs added for the analysis of the Fermi level used 84 vCPU-seconds."]}}